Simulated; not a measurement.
{"formula": "Sc8PtZn2", "space_group": "C2/m", "property": "magnetic ground state among collinear orders", "method": {"name": "r²SCAN", "program": "dft", "known_error": "On metals with no moment on V to Ni or in an f shell in our tests, it told rightly whether a magnet has a net moment or is an antiferromagnet in 4 of 7, gave moments to 7 of 18 that have no magnetic order, and made weak magnets' moments several times too large. Its competing phases and elements may have used any of our builds. Put on one zero, their energies agreed within 0.13 meV per atom in nine of ten, but about one magnetic run in fifty ended in another state."}, "notes": ["The moments are spins alone, and a site's is that within a sphere whose radius is about 0.4 of its atom's shortest bond.", "A label such as Sc1 counts that element's sites, in the structure's order.", "The values with spin–orbit coupling rest on a further run, with no atom moved and the spins started along c. All the others leave it out."], "caution": "Some of these results are doubtful; see the notes after them.", "values": {"magnetic_order": "ferromagnetic", "kind_of_order_is_decided_in_this_method": false, "net_moment_μB_per_formula_unit": 1.42, "magnetisation_T": 0.071, "site_moments_μB": {"Sc1": 0.19, "Sc3": 0.09, "Sc4": 0.09, "Pt": 0.03}, "spin_polarisation_at_fermi_level_percent": -3, "with_spin_orbit": {"sizes_of_spin_moments_μB": {"Sc": {"from": 0.02, "to": 0.18}}, "net_spin_moment_μB_per_formula_unit": 1.33}, "without_it_on_the_same_k_points": {"sizes_of_spin_moments_μB": {"Sc": {"from": 0.02, "to": 0.18}}, "net_spin_moment_μB_per_formula_unit": 1.31}, "list_of_orders": [{"order": "parallel spins", "energy_meV_per_magnetic_atom": 0}, {"order": "spins opposed in all of the Sc1–Sc1 pairs at 5.46 Å", "energy_meV_per_magnetic_atom": 5.1}, {"order": "no moments", "energy_meV_per_magnetic_atom": 10.7}]}, "structure": {"cell": {"a": 16.175, "b": 4.796, "c": 6.408, "beta": 110.46}, "sites": [["Sc", "4i", 0.0922, 0, 0.446], ["Sc", "4i", 0.1648, 0, 0.9681], ["Sc", "4i", 0.3028, 0, 0.6966], ["Sc", "4i", 0.4768, 0, 0.2197], ["Pt", "2a", 0, 0, 0], ["Zn", "4i", 0.3221, 0, 0.2991]], "relaxed_in": "r²SCAN", "starting_structure": "a calculated one from the Alexandria database"}, "ground_state": {"method": "r²SCAN", "program": "dft", "energy_above_hull_meV_per_atom": 62}, "notes_on_the_results": {"notes": ["By their coarse meshes of k-points, the list's energies can be several meV off.", "The polarisation is averaged over about 0.1 eV, and is negative since it favours the minority spin.", "The magnetic order is undecided, since the lowest states are too close to rank with confidence. One of them has opposed spins and no net moment, and the values are for another. DFT often gives a metal weak moments that the real one lacks, so this one's may not be real.", "No state is clearly lower than this one, of those found from 13 collinear starts. The list's distances and energies, per magnetic atom, are from rougher runs with fewer k-points, on the structure relaxed from parallel spins. With the two compared states relaxed and with the full k-points, the best other state lies 2.2 meV per magnetic atom higher. Most of the moment lies outside the spheres of the atoms that count as magnetic, so these energies aren't couplings between those atoms' spins. One rougher run, whose opposed spins are slight within the atomic spheres, ended 2.0 meV per magnetic atom above parallel spins, and isn't counted among the other states. The atoms that count as magnetic here are 1/4 of the Sc."]}}